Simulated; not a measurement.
{"formula": "Sc6Zn5Ge", "space_group": "Cmmm", "property": "electric field gradients and quadrupole couplings", "method": {"name": "r²SCAN", "program": "dft", "known_error": "In our tests on 74 crystals, 83 quadrupole couplings of various elements lay typically 10% from the measured ones, and within 25% four times in five, though small ones can be far off."}, "notes": ["The gradients are for atoms at rest. Vzz is the tensor's principal value of largest size. A coupling is the size of eQVzz/h, for the isotope's tabulated quadrupole moment Q (Stone, IAEA, INDC(NDS)-0833, 2021). A site's number counts its element's sites in the structure's order."], "caution": "Some of these results are doubtful; see the notes after them.", "structure": {"cell": {"a": 4.707, "b": 14.202, "c": 6.608}, "sites": [["Sc", "4k", 0, 0, 0.2525], ["Sc", "8n", 0, 0.3342, 0.2479], ["Zn", "2b", 0.5, 0, 0], ["Zn", "4i", 0, 0.1663, 0], ["Zn", "4j", 0, 0.1771, 0.5], ["Ge", "2c", 0.5, 0, 0.5]], "relaxed_in": "r²SCAN", "starting_structure": "a calculated one from the Alexandria database"}, "values": {"sites": {"Sc1": {"Vzz_1e21_V_per_m2": -0.28, "asymmetry": 0.78, "Vzz_axis": "along b", "isotope": "45Sc", "quadrupole_coupling_size_MHz": 1.5, "highest_NQR_line_MHz": 0.301}, "Sc2": {"Vzz_1e21_V_per_m2": 0.68, "asymmetry": 0.46, "Vzz_axis": "along its bonds to Ge and Zn", "isotope": "45Sc", "quadrupole_coupling_size_MHz": 3.63, "highest_NQR_line_MHz": 0.761}, "Zn1": {"Vzz_1e21_V_per_m2": 3.73, "asymmetry": 0.05, "isotope": "67Zn", "quadrupole_coupling_size_MHz": 11.0, "highest_NQR_line_MHz": 3.3}, "Zn2": {"Vzz_1e21_V_per_m2": 0.32, "asymmetry": 0.59, "isotope": "67Zn", "quadrupole_coupling_size_MHz": 0.941, "highest_NQR_line_MHz": 0.266}, "Zn3": {"Vzz_1e21_V_per_m2": -1.44, "asymmetry": 0.87, "isotope": "67Zn", "quadrupole_coupling_size_MHz": 4.25, "highest_NQR_line_MHz": 1.15}, "Ge": {"Vzz_1e21_V_per_m2": 1.46, "asymmetry": 0.62, "isotope": "73Ge", "quadrupole_coupling_size_MHz": 6.91, "highest_NQR_line_MHz": 1.12}}}, "ground_state": {"method": "r²SCAN", "program": "dft", "energy_above_hull_meV_per_atom": 39, "magnetic_order": "none"}, "notes_on_the_results": {"notes": ["At Zn1, Zn2, Zn3 and Ge, a coarser mesh of k-points may change the gradient by up to a quarter, or by 0.04 × 10²¹ V/m² where it is small.", "Where the asymmetry is near 1, Vzz's sign and axis say little."]}, "run_times": {"this_property": ["r²SCAN single point with electric field gradients, 2 runs (12 atoms): 12 s (432 k-points) and 21 s (900 k-points) on 16 vCPUs (AMD EPYC)."]}}